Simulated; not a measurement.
{"formula": "Rb3Mg2NpS6", "space_group": "C2/m", "property": "effective masses", "method": {"name": "r²SCAN+rVV10 without spin–orbit coupling or phonons, as the bare bands' conductivity masses, averaged over each edge's carriers at 300 K", "program": "The DFT code and BoltzTraP2 26.3.1"}, "notes": ["A carrier's mass is the harmonic mean over directions.", "The distance to the next band is the least at one k-point, among the states within 0.1 eV of the edge.", "The masses are averaged over magnetic domains.", "The moments are held in their order, which a real crystal may have lost at 300 K. Another order, even of nearly the same energy, can halve or double a heavy mass.", "Values are capped at 50 mₑ. A heavier mass is only rough, and the interpolation's noise can make it far too light.", "In reality an actinide's 5f bands are much changed by spin–orbit coupling and by correlation, which are left out, so the figures for any edge that is made of them are only a rough guide.", "The remaining notes are on the crystal's structure and ground state.", "A partly filled 5f shell has several states in r²SCAN, and a calculation can end in one that is up to 0.1 eV per atom above the lowest, with another gap and another ranking of the magnetic orders.", "The ground state's moments on neptunium are the spins alone, without the orbital moments that spin–orbit coupling brings. The real moments on neptunium, and their order, may be quite different, or they may vanish.", "r²SCAN puts the filled 5f levels of neptunium too high and the empty ones too low, so the real gap may be much wider than r²SCAN's.", "r²SCAN+rVV10 can choose the wrong magnetic order, or give one to a crystal that really has none."], "caution": "Some of these results are doubtful; see the notes after them.", "values": {"electron_mass_mₑ": 7.4, "electron_masses_by_direction_mₑ": {"along b": 3.6, "along a": 8.9, "normal to the ab plane": "over 50"}, "electron_density_of_states_mass_mₑ": 8.5, "effective_density_of_conduction_states_at_300_K_per_cm3": 6.2e+20, "distance_to_the_next_conduction_band_of_its_spin_eV": 0.05, "hole_mass_mₑ": 9.3, "hole_masses_by_direction_mₑ": {"at 13° from [10−1]": 7.1, "along b": 7.7, "at 20° from the normal to the bc plane": 19}, "hole_density_of_states_mass_mₑ": 6.8, "effective_density_of_valence_states_at_300_K_per_cm3": 4.4e+20, "distance_to_the_next_valence_band_of_its_spin_eV": 0.13}, "structure": {"cell": {"a": 6.718, "b": 11.708, "c": 7.899, "beta": 106.5}, "sites": [["Rb", "2a", 0, 0, 0], ["Rb", "4g", 0, 0.3293, 0], ["Mg", "4h", 0, 0.1665, 0.5], ["Np", "2d", 0, 0.5, 0.5], ["S", "4i", 0.2334, 0, 0.6881], ["S", "8j", 0.2271, 0.3346, 0.6856]], "relaxed_in": "r²SCAN+rVV10", "starting_structure": "a calculated one from the Alexandria database"}, "ground_state": {"method": "r²SCAN+rVV10", "program": "dft", "energy_above_hull_meV_per_atom": 53, "magnetic_order": "antiferromagnetic", "kind_of_order_is_decided_in_this_method": false}, "notes_on_the_results": {"notes": ["Electrons: 3.58 mₑ along b, 8.87 along a and 71 normal to the ab plane, with a harmonic mean of 7.38. Their density-of-states mass, with all bands and valleys, is 8.47 mₑ. At the edge's own wavevector, the next band of its spin lies 0.22 eV higher. Among the states within 0.1 eV of the edge, that vertical distance falls to about 0.05 eV.", "The gap of these bands, 0.89 eV, is well under HSE06's, 1.93, so their edges may be other states than the real ones, or have other shapes.", "The magnetic cell is twice as large as the crystal's primitive cell. That folds the bands, so the next band can be the same one, brought from another wavevector.", "The remaining notes are on the crystal's structure and ground state.", "The magnetic order is undecided, since the lowest states are too close to rank with confidence.", "The gap depends on the order: in r²SCAN+rVV10 and on the same k-points, another state, with a net moment of 2.0 μB per formula unit, has a gap that is 0.17 eV narrower.", "In its magnetic order, a distortion strains the crystal by up to 0.5%, which is averaged out in the structure that is given."], "on_the_method": {"known_error": "We have no test on magnets or on bands as narrow as its electrons' and holes', whose masses depend strongly on the functional, and whose real carriers often hop as small polarons."}}, "run_times": {"this_property": ["r²SCAN+rVV10 single point with band energies, 5 runs (24 atoms, 90 k-points, spin-polarised): from 1.7 min (bands at 46 k-points) to 21 min (bands at 320 k-points) on 16 vCPUs, summing to 49 min.", "BoltzTraP2, band interpolation and Boltzmann transport (24 atoms, 14 bands, 300 irreducible k-points): 4 s on 4 vCPUs (AMD EPYC).", "Together these used 13 vCPU-hours."]}}